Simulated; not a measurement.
{"formula": "Mo2GaC", "space_group": "P6_3/mmc", "property": "vacancy", "of": {"defect": "C vacancy", "charge": 0}, "method": {"name": "r²SCAN supercell, relaxed in a fixed cell", "program": "dft", "known_error": "In 25 pure metals the vacancy's energy was 0.3 eV from the measured one on average and up to 1.1 eV off; no alloy or metallic compound was checked, and of magnetic compounds only two oxides, whose O vacancies were 0.3 and 0.9 eV too high."}, "notes": ["It is in a supercell of 96 atoms that repeats every 10.6 Å.", "In the compound the chemical potential of C is at most its element's, and wherever it is lower, the vacancy costs less by as much."], "values": {"formation_energy_with_its_atom_put_in_its_element_eV": 0.18, "the_same_with_no_atom_moved_eV": 0.41, "element_as": "graphite (space group P6_3/mmc)", "change_of_net_moment_muB": 0.0}, "structure": {"cell": {"a": 3.056, "c": 13.09}, "sites": [["Mo", "4f", "1/3", "2/3", 0.5889], ["Ga", "2c", "1/3", "2/3", 0.25], ["C", "2a", 0, 0, 0]], "relaxed_in": "r²SCAN", "starting_structure": "a calculated one from the Materials Project"}, "ground_state": {"method": "r²SCAN", "program": "dft", "energy_above_hull_meV_per_atom": 46, "magnetic_order": "none"}, "notes_on_the_results": {"notes": ["Relaxing moves the nearest atoms: 6 Mo by 0.09 Å inwards on average.", "The final run's finer k-points raised the vacancy's energy by 0.10 eV, which is included. A learned potential (PET-OMat) gave DFT its first guess, and found no other low minimum by pushing the atoms around this vacancy."]}, "run_times": {"this_property": ["The learned potential PET-OMat, relaxations of a supercell with a vacancy (95 atoms, 1 defect position): 47 s on 16 vCPUs (AMD EPYC).", "r²SCAN relaxation in a fixed cell, 2 runs (18 k-points, 4 steps): 47 s (95 atoms) and 63 s (96 atoms) on 16 vCPUs (AMD EPYC).", "r²SCAN single point, 4 runs (95 atoms): from 22 s (18 k-points) to 2.5 min (180 k-points) on 16 vCPUs (AMD EPYC), summing to 5.7 min.", "r²SCAN single point, 2 runs (8 atoms): 6 s (216 k-points) and 24 s (2,160 k-points) on 4 vCPUs (Intel Xeon).", "Together these used 2.3 vCPU-hours.", "Its runs, timed or not, include those on the perfect crystal, but not any shared ones behind its element's energy."]}}